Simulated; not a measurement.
{"property": "core-level binding energies and their shifts (XPS)", "surface": "Mo(110), with half a layer of O in threefold hollows (2×1)", "species": "SiH3(NMe2) ((dimethylamino)silane), after a reaction on the surface. It is split into C2H8NSi (bonded to the surface's Mo and O) and H (bonded to the surface's Mo). Within the adsorbate 1 Si–H bond opened.", "structure_from": "r²SCAN+rVV10 in our DFT code relaxed it, after a search with a learned potential. That search was for the whole adsorbate and met this product on the way, so other products may lie lower, and the barrier to it wasn't calculated. In that functional it lies at -2.04 eV from the clean slab and the free adsorbate.", "series": ["Core levels of the products of the adsorption of the monoaminosilanes on Mo(110), with half a layer of O in threefold hollows (2×1), changing the amino group", "Core levels of the products of the adsorption of SiH3(NMe2) on metals with adsorbed O, changing the metal, with its usual cover of O", "Core levels of the products of the adsorption of SiH3(NMe2) on the metals, nitrides and oxides that meet in selective deposition, changing the surface"], "slab": "The slab was cut from the bulk crystal, with 4 atomic layers. The lowest 2 are held at the bulk's places. Here its cell has 64 Mo, 8 O, Si, 9 H, 2 C and N in all, on 1.12 nm², which makes 0.89 of the added species per nm². The pattern of O is borrowed from W(110).", "definition": "A binding energy is the energy that takes one electron out of that atom's core shell, with the other electrons relaxed and the nuclei held, as in the main line of an X-ray photoelectron spectrum (XPS). It counts from the Fermi level. For a shift from a gas, the clean face's work function is added. A shift is this line less the other, so that a positive one is a higher binding energy. Its initial-state part is the change in the depth of the shell's Kohn–Sham level without a hole, and its final-state part is the rest, which is negative where the hole is better screened. Satellites, multiplets and vibrations are left out.", "method": "Plane-wave PAW DFT in VASP 6.6.1, in r²SCAN, RPBE and PBEsol, all on that one structure, with a cutoff of 450 eV, real-space projectors, Gaussian smearing of 0.15 eV, a Γ-centred 3×3 mesh, and the Coulomb kernel cut off across the vacuum. The PAW files are Mo_sv, O, Si_GW, H, C and N_GW. Each energy is the difference of two self-consistent total energies, with and without the hole (ΔSCF). The hole is spherical and has no spin, and the rest of the core is frozen. The runs have no spin. The electron goes to the Fermi level. Our own classical correction, for a charge and its mirror image with the calculated dipole, takes out the repulsion of the hole's periodic images. Charges are Bader's, from critic2, and count the hole's own. They're only a rough guide to a shift, since a hole makes its atom's basin swell, and the border between two atoms of one element moves easily. So a species' gain of Bader electrons overstates what the hole draws from the slab, most of all where its atom is bonded to the surface. A bond here is a distance within about 0.4 Å of the sum of two covalent radii. For H that is 0.3 Å, so a line's fragment may be named without an H that bridges to the surface.", "scale": "The calculation gives only differences, so each functional is made to match one measured line of each element, which no shift depends on: Si 2p3/2 at 107.1 eV in SiH4 gas (our estimate from the 107.3 eV that Ozaki et al., 2016 give for Si 2p, which we take for the doublet's centre); N 1s at 405.52 eV in NH3 gas (as given by Jana and Herbert, 2023); C 1s at 290.84 eV in CH4 gas (as given by Wang and Chong, 2025); Mo 3d5/2 at 227.9 eV from the Fermi level in molybdenum (as given by the X-Ray Data Booklet); O 1s at 539.9 eV in H2O gas (as given by Ozaki et al., 2016).", "known_errors": "Our lab check was on faces of metals, clean and with atoms or small molecules. r²SCAN missed 19 measured shifts of the substrate's own top atoms by 0.07 eV on average, or 20% of their mean size (RPBE by 0.06 eV and PBEsol by 0.06 eV), and by 0.1 at most, and had the right sign in 15 of the 15 of 0.2 eV or more. It missed 34 binding energies by 0.20 eV on average, or 0.05% (RPBE by 0.26 eV and PBEsol by 0.27 eV), and by 0.7 at most. In a change of those from one species or surface to another it missed by 0.29 eV, or 23% of the changes' mean size. That met our own marks. It had no case like this one, with such a species on this sort of substrate, so these values' errors may be larger. On the molecules by which we chose the PAW files, r²SCAN's shifts differed on average from those of all-electron PySCF, whose whole core relaxes, by 0.18 eV for Si (7%; 6 molecules; 0.11 eV in the final-state part alone), 0.04 eV for N (1%; 8 molecules; 0.02 eV in the final-state part alone), 0.05 eV for C (1%; 10 molecules; 0.03 eV in the final-state part alone), 0.17 eV for Mo (3%; 4 molecules; 0.04 eV in the final-state part alone) and 0.03 eV for O (2%; 8 molecules; 0.05 eV in the final-state part alone). In tests on Al, Cu or Ru, a line moved by 0.02 eV on average and 0.07 at most with the holes twice as far apart, at the same coverage (6 holes, in PBEsol); by 0.01 eV on average and 0.02 at most with a finer k-mesh (6 holes, in PBEsol); by 0.04 eV on average and 0.14 at most with a cutoff of 600 eV and exact projectors (6 holes, in r²SCAN). At the top of a tall species the holes' distance moved one by 0.11 eV. No thicker slab of a metal was tested. No shift of a surface species from a free molecule was checked against measurements, and such a one also has the error of the face's vacuum level. The lines are for this coverage, and include the field of the species in the other cells. In three PBEsol tests outside metals, a quarter of the coverage moved a line by 0.14 to 0.37 eV, or 14 to 27% of the species' change to the vacuum level. A line also depends on its structure: bonds 0.02 Å shorter moved one molecule's Hf 4f by 0.22 eV.", "substrate": {"about": "Its own lines are of a hole in a supercell of 64 atoms of the bulk crystal, at the slab's calculated lattice. The scales' crystals have lattices of their own, so even a pure metal's line can differ a little from the one that sets its scale.", "binding_energy_eV": {"Mo 3d5/2": {"r²SCAN": 227.9, "RPBE": 227.9, "PBEsol": 227.9}}, "clean_face's_work_function_eV": {"r²SCAN": 5.09, "RPBE": 4.9, "PBEsol": 5.16}, "work_function_with_the_species_in_r²SCAN_eV": 4.01}, "lines": [{"line": "Si 2p3/2", "atom": "Si1", "which_is": "Si in C2H8NSi, bonded to 2 H and N, and to O of the surface", "atoms_like_it_with_itself": 1, "bond_lengths_ang": {"H": [1.48, 1.48], "N": [1.76], "surface O": [1.65]}, "height_over_the_clean_face's_outermost_heavy_atom_ang": 1.8, "binding_energy_eV": {"r²SCAN": 101.81, "RPBE": 101.76, "PBEsol": 101.67}, "shifts": [{"from": "free SiH3(NMe2)'s Si bonded to 3 H and N", "eV": {"r²SCAN": 0.2, "RPBE": 0.0, "PBEsol": 0.14}, "initial-state_part_in_r²SCAN_eV": 2.32, "final-state_part_in_r²SCAN_eV": -2.12}], "in_r²SCAN": {"bader_charge_without_and_with_the_hole_e": [2.87, 2.39], "species'_gain_of_bader_electrons_with_the_hole": 0.56, "correction_for_the_hole's_images_already_included_eV": -0.05}}, {"line": "N 1s", "atom": "N2", "which_is": "N in C2H8NSi, bonded to 2 C and Si, and to Mo of the surface", "atoms_like_it_with_itself": 1, "bond_lengths_ang": {"C": [1.48, 1.48], "Si": [1.76], "surface Mo": [2.63]}, "height_over_the_clean_face's_outermost_heavy_atom_ang": 1.5, "binding_energy_eV": {"r²SCAN": 399.24, "RPBE": 399.28, "PBEsol": 399.35}, "shifts": [{"from": "free SiH3(NMe2)'s N bonded to 2 C and Si", "eV": {"r²SCAN": -0.01, "RPBE": -0.13, "PBEsol": 0.0}, "initial-state_part_in_r²SCAN_eV": 2.43, "final-state_part_in_r²SCAN_eV": -2.44}], "in_r²SCAN": {"bader_charge_without_and_with_the_hole_e": [-1.51, -1.33], "species'_gain_of_bader_electrons_with_the_hole": 0.33, "correction_for_the_hole's_images_already_included_eV": -0.07}}, {"line": "C 1s", "atom": "C3", "which_is": "C in C2H8NSi, bonded to 3 H and N", "atoms_like_it_with_itself": 2, "bond_lengths_ang": {"H": [1.09, 1.09, 1.1], "N": [1.48]}, "height_over_the_clean_face's_outermost_heavy_atom_ang": 2.1, "binding_energy_eV": {"r²SCAN": 285.79, "RPBE": 285.8, "PBEsol": 285.7}, "shifts": [{"from": "free SiH3(NMe2)'s C bonded to 3 H and N", "eV": {"r²SCAN": -0.66, "RPBE": -0.78, "PBEsol": -0.68}, "initial-state_part_in_r²SCAN_eV": 1.4, "final-state_part_in_r²SCAN_eV": -2.06}], "in_r²SCAN": {"bader_charge_without_and_with_the_hole_e": [0.26, -0.82], "species'_gain_of_bader_electrons_with_the_hole": 0.31, "correction_for_the_hole's_images_already_included_eV": -0.1}}, {"line": "Mo 3d5/2", "atom": "Mo4", "which_is": "surface Mo bonded to O and 10 Mo, and to N of the species", "atoms_like_it_with_itself": 1, "bond_lengths_ang": {"O": [2.37], "Mo": "2.53 to 3.29", "species N": [2.63]}, "height_over_the_clean_face's_outermost_heavy_atom_ang": -1.1, "binding_energy_eV": {"r²SCAN": 227.89, "RPBE": 227.86, "PBEsol": 227.88}, "shifts": [{"from": "the substrate's own line", "eV": {"r²SCAN": 0.0, "RPBE": -0.04, "PBEsol": -0.02}, "initial-state_part_in_r²SCAN_eV": 0.19, "final-state_part_in_r²SCAN_eV": -0.19}], "in_r²SCAN": {"bader_charge_without_and_with_the_hole_e": [0.28, -0.13], "correction_for_the_hole's_images_already_included_eV": 0.0}}, {"line": "O 1s", "atom": "O5", "which_is": "surface O bonded to 3 Mo, and to Si of the species", "atoms_like_it_with_itself": 1, "bond_lengths_ang": {"Mo": [2.1, 2.14, 2.37], "species Si": [1.65]}, "height_over_the_clean_face's_outermost_heavy_atom_ang": 0.3, "binding_energy_eV": {"r²SCAN": 531.76, "RPBE": 531.74, "PBEsol": 531.93}, "in_r²SCAN": {"bader_charge_without_and_with_the_hole_e": [-1.44, -0.92], "correction_for_the_hole's_images_already_included_eV": -0.01}}, {"line": "Mo 3d5/2", "atom": "Mo6", "which_is": "surface Mo bonded to H, 2 O and 10 Mo", "atoms_like_it_with_itself": 1, "bond_lengths_ang": {"H": [2.07], "O": [2.07, 2.1], "Mo": "2.60 to 3.21"}, "height_over_the_clean_face's_outermost_heavy_atom_ang": -1.1, "binding_energy_eV": {"r²SCAN": 228.32, "RPBE": 228.27, "PBEsol": 228.27}, "shifts": [{"from": "the substrate's own line", "eV": {"r²SCAN": 0.42, "RPBE": 0.37, "PBEsol": 0.37}, "initial-state_part_in_r²SCAN_eV": 0.52, "final-state_part_in_r²SCAN_eV": -0.1}], "in_r²SCAN": {"bader_charge_without_and_with_the_hole_e": [0.63, 0.18], "correction_for_the_hole's_images_already_included_eV": 0.0}}, {"line": "Mo 3d5/2", "atom": "Mo7", "which_is": "surface Mo bonded to O, H and 10 Mo", "atoms_like_it_with_itself": 2, "bond_lengths_ang": {"O": [2.05], "H": [2.06], "Mo": "2.61 to 3.21"}, "height_over_the_clean_face's_outermost_heavy_atom_ang": -1.2, "binding_energy_eV": {"r²SCAN": 228.03, "RPBE": 227.99, "PBEsol": 227.98}, "shifts": [{"from": "the substrate's own line", "eV": {"r²SCAN": 0.13, "RPBE": 0.09, "PBEsol": 0.08}, "initial-state_part_in_r²SCAN_eV": 0.25, "final-state_part_in_r²SCAN_eV": -0.12}], "in_r²SCAN": {"bader_charge_without_and_with_the_hole_e": [0.46, 0.01], "correction_for_the_hole's_images_already_included_eV": 0.0}}], "agreement_of_the_functionals": {"shifts_whose_sign_they_agree_on": 2, "shifts_whose_sign_they_disagree_on": 0, "other_shifts_within_0.1_eV_of_zero_in_one_or_more": 4, "their_mean_span": "0.10 eV, or 41% of the shifts' mean size"}, "clean_face's_top_atoms'_binding_energies_in_r²SCAN_eV": ["O bonded to 3 Mo, 0.0 Å deep: 530.12", "Mo bonded to 2 O and 10 Mo, 1.1 Å deep: 228.29", "Mo bonded to O and 10 Mo, 1.2 Å deep: 228.05", "Mo bonded to 14 Mo, 3.4 Å deep: 228.01"], "structure": {"about": "In Å, with z along the outward normal. The atoms with lines are numbered, and the rest of the species and the slab's nearest atoms follow.", "cell_ang": [[10.891, 0.0, 0.0], [-3.63, 10.268, 0.0], [0.0, 0.0, 21.0]], "atoms": ["Si1 0.00 0.00 0.00", "N2 -1.51 -0.88 -0.25", "C3 -2.70 -0.18 0.30", "Mo4 -1.23 -0.64 -2.86", "O5 0.51 0.30 -1.54", "Mo6 1.70 -0.73 -2.93", "Mo7 3.40 1.99 -2.98", "H 0.99 -0.83 0.71", "H -0.27 1.28 0.68", "C -1.50 -2.27 0.25", "H -2.40 -2.79 -0.10", "H -1.52 -2.28 1.35", "H -0.62 -2.80 -0.09", "H -3.60 -0.70 -0.01", "H -2.66 -0.17 1.40", "H -2.74 0.84 -0.07", "O 4.86 2.78 -1.78", "H 3.13 0.29 -1.84", "O 1.17 -2.36 -1.76", "Mo 0.79 1.89 -2.94", "O -5.11 0.20 -1.79", "O -4.25 -2.37 -1.79", "Mo -3.75 -0.74 -2.94", "Mo 4.30 -0.62 -2.95", "Mo 4.42 3.17 -5.12", "Mo 0.78 -1.96 -5.11", "Mo 2.50 4.51 -2.96", "Mo -2.03 1.93 -2.99", "Mo 2.61 -3.28 -2.90", "Mo 2.59 0.61 -5.17", "Mo -1.93 -1.95 -5.16", "O -0.62 2.79 -1.78", "Mo -0.22 -3.20 -2.99", "Mo -0.12 0.60 -5.10", "Mo 6.26 1.84 -2.92", "O 3.91 5.34 -1.78", "Mo -2.83 -3.31 -2.92", "Mo 1.68 3.18 -5.18", "Mo -2.84 0.60 -5.17", "Mo 5.35 4.40 -2.91"]}, "run_times": ["the ground state of a slab in VASP, in PBEsol and then RPBE and then r²SCAN (85 atoms): 3,457 s on 16 vCPUs (AMD EPYC).", "a core hole of a slab in VASP, in PBEsol and then RPBE and then r²SCAN, 7 runs (85 atoms): 2,311 to 4,572 s each on 16 vCPUs (AMD EPYC, Intel Xeon)."]}